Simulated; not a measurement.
{"material": "amorphous SiO₂/largely crystalline HfO₂ with an oxide layer of 75% Zr and 25% B", "family": "dipole layers between amorphous silica and largely crystalline hafnia", "design": {"dopant": "B", "codopant": "Zr", "share": 75}, "added_cations_1e14_per_cm2": {"B": 1.81, "Zr": 5.44}, "method": "Learned potentials made this structure. NEP89 quenched the two films, and PET-MAD relaxed them, and then, with every mass set to 25 u, melted the middle of the stack at 5000 K, held it at 3200 K for 4.5 ps, cooled it to 1400 K in 9 ps and then to 100 K, and relaxed it. r²SCAN at 500 eV (PAW, Γ point, dipole correction) then relaxed it for up to 12 steps, towards 0.12 eV/Å. Atoms tagged 0 stayed where the potentials put them, and those tagged 2 moved as one body. The undoped stacks' and crystalline oxides' values were calculated beforehand in the DFT code, with the same PAW files. A threshold shift is the vacuum step of a blank, which is the same stack with a layer of HfO₂, less this stack's.", "check_against_measurements": "This method missed its check: for six elements, differences between mean shifts were 0.32 V off, where 0.25 was allowed and predicting no change gives 0.44. That supports a large change's direction, and not its size. The other quantities are unchecked. No measured shift was compared for B. No measured shift was compared for Zr.", "limits": "There is no silicon channel, gate metal or fixed charge, and the layer was put at the interface by hand. The potentials have no explicit long-range electrostatics. PET-MAD's energies favour large dipoles more than r²SCAN's do, so it probably exaggerates differences between layers. The slab's free faces can set its gap. The melt's height is fixed by an assumed volume for each oxide, which the added thickness mostly repeats.", "note": "This is one small glass. Its step scatters from glass to glass by 0.6 to 1.2 V, depending on the layer, so only the mean of many is a prediction. A state's shares are as the DFT code divides it among the atoms, and another division would give other shares.", "zero_of_the_shifts": "The blank only adds HfO₂ to HfO₂, which should shift nothing, yet its vacuum step lies 0.26 ± 0.05 V from that of the stack with no layer, for an unknown cause. So the zero of these shifts is unsure by about that much, and those from the blank were mostly more negative than the measured ones. This layer's mean shift is negative from the blank and positive from the stack with no layer, so the calculation doesn't show which way it moves a threshold.", "threshold_shift_of_all_cells_V": {"mean": -0.106, "standard_error": 0.074, "cells": 128, "mean_from_the_stack_with_no_layer": 0.158}, "r2SCAN": {"vacuum_step_hafnia_less_silica_eV": -1.67, "slab_gap_eV": 4.222, "highest_filled_state_shares": {"O": 0.95, "Si": 0.01, "Hf": 0.02, "Zr": 0.01, "B": 0.01}, "lowest_empty_state_shares": {"O": 0.39, "Si": 0.0, "Hf": 0.61, "Zr": 0.0, "B": 0.0}, "threshold_shift_V": 0.208, "largest_force_left_eV_per_angstrom": 0.061, "dopants": {"B": {"effective_coordination_number": 2.96, "oxygen_bond_angstrom": 1.374, "share_of_its_oxygens_on_Si": 0.17, "share_of_its_oxygens_on_Hf": 0.33}, "Zr": {"effective_coordination_number": 4.66, "oxygen_bond_angstrom": 2.025, "share_of_its_oxygens_on_Si": 0.43, "share_of_its_oxygens_on_Hf": 0.29}}, "Si_O_Si_bridges": 41, "oxygens_on_one_Si": 14, "O_O_bonds": 0}, "structure_from_the_learned_potentials": {"cell_angstrom": [10.5, 10.5, 29.0], "elements": "O Si O O O O O O O O O O O Si Si Si O O Si Si O O O O Si Si O Si Si O Si O Si O O O O Si O Si Si O O O Si O O O O O Si O O O O O O O Si O Si O Si O O Si Si Si Si O O O Hf O O Hf Hf O O O O O O O O O O O O Hf O O O Hf O Hf O O O O O O Hf O Hf O O Hf Hf Hf O O Hf O O O Hf Hf O O O O Hf O Hf Hf O Hf O Hf O Hf O O Hf Hf O O O Hf O O O Hf O O O O O Zr O O Zr O B Zr O O Zr Zr Zr O O B O O O", "tags": "01100111000100001100110111110001100100111000001010010110000111100011001111121122222111212221111211212221112211212222112211212122112221122211121211111111111111111111111", "positions_angstrom": [[9.02, 7.674, 5.996], [8.55, 6.806, 11.767], [3.67, 7.908, 10.514], [6.569, 7.898, 8.606], [5.704, 0.952, 7.648], [4.8, 6.739, 12.582], [7.302, 5.806, 12.089], [2.177, 1.642, 9.919], [7.184, 9.766, 6.059], [5.627, 4.313, 5.43], [6.888, 3.154, 7.315], [1.35, 3.949, 11.351], [9.786, 10.264, 5.956], [10.114, 6.482, 6.334], [3.222, 9.884, 6.277], [6.782, 3.162, 5.687], [0.376, 8.862, 20.314], [5.676, 9.137, 12.066], [4.653, 4.762, 6.696], [9.652, 3.538, 5.971], [5.562, 6.063, 10.219], [1.8, 9.391, 9.686], [3.261, 10.345, 7.829], [5.63, 2.767, 9.671], [5.712, 5.66, 11.769], [2.23, 7.776, 9.74], [10.06, 2.002, 10.825], [4.336, 8.172, 11.968], [9.175, 4.836, 8.593], [6.327, 1.685, 5.196], [5.993, 0.391, 6.124], [7.612, 9.709, 10.422], [6.188, 9.958, 16.631], [0.166, 2.249, 5.829], [3.303, 5.57, 6.272], [3.196, 0.981, 14.379], [5.41, 5.811, 7.662], [2.508, 6.942, 6.689], [7.542, 0.256, 12.834], [5.688, 2.781, 11.285], [7.918, 8.565, 9.307], [2.224, 7.022, 8.281], [3.272, 8.268, 6.196], [9.987, 6.098, 7.926], [8.67, 9.215, 6.487], [1.891, 0.118, 5.655], [8.636, 7.39, 10.215], [4.352, 3.371, 7.533], [4.925, 1.489, 11.812], [10.084, 5.055, 5.524], [0.534, 0.724, 6.359], [9.951, 4.629, 9.959], [1.067, 7.062, 5.977], [5.718, 2.384, 14.344], [5.127, 4.173, 11.934], [8.748, 9.251, 8.108], [8.274, 3.358, 5.115], [9.363, 3.619, 7.554], [5.638, 2.512, 8.121], [1.382, 1.403, 12.396], [7.286, 9.407, 11.996], [8.973, 6.306, 17.949], [0.474, 5.328, 11.007], [4.597, 10.316, 5.556], [0.81, 0.624, 7.988], [6.348, 6.304, 8.862], [1.137, 2.308, 11.068], [1.504, 5.109, 15.83], [2.168, 0.381, 8.878], [7.698, 5.417, 8.857], [8.173, 8.178, 12.573], [1.357, 6.648, 10.588], [0.291, 7.42, 17.87], [5.436, 3.842, 18.121], [5.728, 6.763, 18.324], [2.051, 0.802, 23.452], [2.029, 10.024, 19.697], [0.086, 2.093, 16.592], [3.8, 7.2, 23.884], [3.8, 10.008, 23.825], [7.299, 10.009, 23.832], [7.302, 1.951, 23.883], [3.801, 4.758, 23.83], [9.324, 8.828, 18.33], [0.45, 0.815, 20.015], [3.889, 3.745, 20.268], [9.041, 4.805, 21.876], [0.356, 6.168, 19.687], [9.05, 7.526, 22.069], [9.05, 0.804, 23.455], [5.549, 10.053, 21.871], [5.795, 1.559, 19.287], [10.42, 5.065, 15.452], [5.371, 10.225, 19.829], [1.233, 10.277, 15.416], [2.051, 6.052, 23.457], [7.359, 3.508, 16.353], [9.916, 5.986, 12.102], [9.04, 10.053, 21.871], [2.064, 0.948, 18.038], [7.298, 4.76, 23.838], [5.55, 4.804, 21.875], [5.552, 0.803, 23.456], [9.202, 3.659, 18.122], [5.598, 5.17, 19.692], [5.024, 9.575, 17.871], [3.8, 1.948, 23.882], [0.301, 3.389, 22.357], [0.247, 2.277, 18.665], [1.983, 4.992, 19.703], [2.048, 4.8, 21.874], [3.861, 8.81, 20.15], [3.802, 8.638, 22.354], [2.051, 2.274, 22.065], [5.551, 7.525, 22.071], [2.048, 10.049, 21.869], [3.926, 7.723, 18.106], [9.064, 5.042, 19.682], [0.298, 10.008, 23.822], [0.302, 7.2, 23.882], [2.04, 3.392, 18.502], [8.789, 1.285, 18.901], [0.301, 8.637, 22.353], [7.253, 9.168, 20.014], [7.301, 3.394, 22.359], [9.266, 10.092, 19.828], [7.302, 7.202, 23.885], [3.801, 3.389, 22.356], [7.414, 6.229, 20.035], [7.3, 2.488, 18.25], [0.302, 1.949, 23.881], [9.049, 6.055, 23.46], [5.553, 2.276, 22.071], [7.311, 3.694, 20.062], [7.578, 7.648, 18.414], [5.552, 6.054, 23.46], [9.051, 2.277, 22.068], [0.3, 4.759, 23.828], [3.613, 6.129, 19.405], [3.84, 2.345, 18.775], [0.198, 3.644, 20.247], [2.051, 7.523, 22.067], [3.607, 0.82, 20.07], [7.3, 8.643, 22.357], [0.333, 9.0, 13.757], [5.531, 9.971, 15.179], [1.548, 5.773, 17.362], [7.279, 2.84, 11.587], [3.34, 9.08, 12.85], [9.342, 3.47, 15.793], [2.016, 8.52, 18.268], [2.452, 6.05, 14.902], [5.346, 3.516, 15.897], [4.06, 2.136, 16.744], [3.712, 6.258, 15.441], [8.73, 1.861, 12.314], [4.666, 5.27, 15.371], [0.216, 8.15, 16.033], [1.845, 10.261, 13.376], [5.088, 0.694, 13.677], [2.138, 1.626, 16.075], [2.075, 3.594, 15.647], [7.143, 8.686, 16.797], [0.503, 9.08, 15.122], [3.904, 7.371, 16.193], [9.224, 2.688, 13.986], [6.826, 0.896, 17.01]]}, "structure_after_r2SCAN": {"cell_angstrom": [10.5, 10.5, 29.0], "elements": "O Si O O O O O O O O O O O Si Si Si O O Si Si O O O O Si Si O Si Si O Si O Si O O O O Si O Si Si O O O Si O O O O O Si O O O O O O O Si O Si O Si O O Si Si Si Si O O O Hf O O Hf Hf O O O O O O O O O O O O Hf O O O Hf O Hf O O O O O O Hf O Hf O O Hf Hf Hf O O Hf O O O Hf Hf O O O O Hf O Hf Hf O Hf O Hf O Hf O O Hf Hf O O O Hf O O O Hf O O O O O Zr O O Zr O B Zr O O Zr Zr Zr O O B O O O", "tags": "01100111000100001100110111110001100100111000001010010110000111100011001111121122222111212221111211212221112211212222112211212122112221122211121211111111111111111111111", "positions_angstrom": [[9.02, 7.674, 5.996], [8.626, 6.822, 11.741], [3.73, 7.925, 10.513], [6.569, 7.898, 8.606], [5.704, 0.952, 7.648], [4.85, 6.688, 12.579], [7.372, 5.843, 12.078], [2.237, 1.643, 9.907], [7.184, 9.766, 6.059], [5.627, 4.313, 5.43], [6.888, 3.154, 7.315], [1.446, 3.984, 11.323], [9.786, 10.264, 5.956], [10.114, 6.482, 6.334], [3.222, 9.884, 6.277], [6.782, 3.162, 5.687], [1.061, 8.894, 20.47], [5.774, 9.065, 12.125], [4.653, 4.762, 6.696], [9.652, 3.538, 5.971], [5.584, 6.035, 10.225], [1.831, 9.392, 9.684], [3.261, 10.345, 7.829], [5.678, 2.714, 9.692], [5.788, 5.637, 11.77], [2.283, 7.788, 9.74], [10.266, 1.904, 11.078], [4.403, 8.138, 11.985], [9.175, 4.836, 8.593], [6.327, 1.685, 5.196], [5.993, 0.391, 6.124], [7.619, 9.705, 10.421], [6.828, 9.973, 16.762], [0.166, 2.249, 5.829], [3.303, 5.57, 6.272], [3.694, 0.986, 14.472], [5.41, 5.811, 7.662], [2.508, 6.942, 6.689], [7.666, 0.237, 12.858], [5.894, 2.747, 11.299], [7.92, 8.564, 9.302], [2.224, 7.022, 8.281], [3.272, 8.268, 6.196], [9.987, 6.098, 7.926], [8.67, 9.215, 6.487], [1.891, 0.118, 5.655], [8.666, 7.392, 10.188], [4.352, 3.371, 7.533], [5.234, 1.455, 11.96], [10.084, 5.055, 5.524], [0.534, 0.724, 6.359], [9.992, 4.609, 9.943], [1.067, 7.062, 5.977], [6.328, 2.462, 14.446], [5.297, 4.121, 11.955], [8.748, 9.251, 8.108], [8.274, 3.358, 5.115], [9.363, 3.619, 7.554], [5.638, 2.512, 8.121], [1.835, 1.552, 12.484], [7.366, 9.391, 11.998], [9.65, 6.316, 18.075], [0.533, 5.329, 10.971], [4.597, 10.316, 5.556], [0.81, 0.624, 7.988], [6.348, 6.304, 8.862], [1.34, 2.324, 11.156], [2.235, 5.084, 15.968], [2.168, 0.381, 8.878], [7.698, 5.417, 8.857], [8.318, 8.203, 12.558], [1.412, 6.653, 10.578], [0.972, 7.424, 17.983], [6.079, 3.859, 18.264], [6.402, 6.775, 18.502], [2.749, 0.835, 23.604], [2.706, 10.043, 19.844], [0.794, 2.183, 16.686], [4.498, 7.234, 24.036], [4.498, 10.041, 23.976], [7.997, 10.043, 23.984], [8.0, 1.984, 24.034], [4.499, 4.792, 23.982], [10.013, 8.83, 18.49], [1.127, 0.841, 20.158], [4.588, 3.766, 20.425], [9.739, 4.838, 22.028], [1.039, 6.178, 19.822], [9.748, 7.56, 22.22], [9.748, 0.838, 23.606], [6.247, 10.086, 22.023], [6.496, 1.573, 19.452], [11.17, 4.964, 15.531], [6.064, 10.239, 19.979], [1.818, 10.317, 15.624], [2.749, 6.086, 23.608], [7.966, 3.524, 16.498], [9.982, 5.989, 12.071], [9.738, 10.087, 22.022], [2.713, 0.938, 18.194], [7.997, 4.794, 23.99], [6.248, 4.838, 22.027], [6.25, 0.836, 23.608], [9.865, 3.672, 18.233], [6.283, 5.183, 19.847], [5.698, 9.591, 18.026], [4.498, 1.982, 24.034], [1.0, 3.422, 22.508], [0.914, 2.298, 18.805], [2.663, 5.002, 19.86], [2.746, 4.834, 22.026], [4.554, 8.832, 20.299], [4.501, 8.672, 22.505], [2.75, 2.307, 22.217], [6.249, 7.559, 22.223], [2.746, 10.082, 22.021], [4.602, 7.739, 18.273], [9.746, 5.064, 19.81], [0.996, 10.042, 23.974], [1.0, 7.234, 24.034], [2.732, 3.392, 18.668], [9.482, 1.295, 19.021], [0.999, 8.671, 22.504], [7.941, 9.184, 20.158], [7.999, 3.427, 22.511], [9.949, 10.108, 19.975], [8.0, 7.236, 24.037], [4.5, 3.423, 22.508], [8.115, 6.252, 20.176], [7.97, 2.486, 18.379], [1.0, 1.983, 24.033], [9.747, 6.088, 23.611], [6.251, 2.31, 22.222], [7.991, 3.717, 20.194], [8.257, 7.668, 18.538], [6.25, 6.087, 23.612], [9.749, 2.311, 22.22], [0.998, 4.792, 23.979], [4.282, 6.142, 19.565], [4.536, 2.357, 18.936], [0.873, 3.657, 20.384], [2.749, 7.556, 22.219], [4.299, 0.833, 20.219], [7.998, 8.676, 22.508], [0.572, 9.32, 14.012], [6.1, 10.039, 15.339], [2.217, 5.769, 17.487], [7.502, 2.843, 11.549], [3.379, 8.97, 12.89], [9.957, 3.478, 15.903], [2.686, 8.517, 18.432], [3.151, 6.058, 15.045], [5.954, 3.571, 16.05], [4.766, 2.077, 16.91], [4.411, 6.293, 15.572], [8.885, 1.894, 12.48], [5.41, 5.351, 15.456], [0.812, 8.182, 16.168], [2.192, 10.401, 13.504], [5.613, 0.786, 13.847], [2.817, 1.623, 16.25], [2.934, 3.62, 15.85], [7.794, 8.7, 16.916], [0.967, 9.214, 15.331], [4.582, 7.381, 16.367], [9.573, 2.696, 14.114], [7.506, 0.894, 17.148]]}, "run_times": ["melt and quench of 2 cells with the learned potential PET-MAD, 64 runs (167 atoms): 2,121 to 6,222 s each on 4 vCPUs (AMD EPYC, Intel Xeon).", "r²SCAN relaxation, 128 runs (167 atoms): 126 to 1,137 s each on 16 vCPUs (AMD EPYC, Intel Xeon).", "HSE06 single point, 4 runs (167 atoms): 639 to 1,405 s each on 16 vCPUs (AMD EPYC, Intel Xeon)."]}